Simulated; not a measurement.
{"formula": "V3WMn4", "space_group": "Pmmm", "property": "magnetic ground state among collinear orders", "method": {"name": "r²SCAN", "program": "dft", "known_error": "On metals of V to Ni other than oxides and halides in our tests, it told rightly whether a magnet has a net moment or is an antiferromagnet in 82 of 96, made strong magnets' net moments 14% too large on average, and gave moments to 13 of 22 that have no magnetic order. Its competing phases and elements may have used any of our builds. Put on one zero, their energies agreed within 0.13 meV per atom in nine of ten, but about one magnetic run in fifty ended in another state."}, "notes": ["The moments are spins alone, and a site's is that within a sphere whose radius is about 0.4 of its atom's shortest bond.", "A label such as V1 counts that element's sites, in the structure's order.", "The values with spin–orbit coupling rest on a further run, with no atom moved and the spins started along c. All the others leave it out.", "The polarisation is averaged over about 0.1 eV.", "Moments that are too large can reverse the polarisation's sign, as they do in iron.", "In our tests r²SCAN made most magnetic metals' net moments too large, a few by over half. A weak moment can be several times too large, and even a large one may not be real.", "The magnetic orders were compared without spin–orbit coupling, which is strong on W, and can change which is lowest.", "r²SCAN's large moments on V made several metals' volumes over 5% too large in our tests."], "caution": "Some of these results are doubtful; see the notes after them.", "values": {"magnetic_order": "ferrimagnetic", "kind_of_order_is_decided_in_this_method": true, "net_moment_μB_per_formula_unit": 1.96, "magnetisation_T": 0.21, "site_moments_μB": {"V1": -1.98, "V2": -1.99, "W": -0.8, "Mn1": 2.79, "Mn2": 2.39, "Mn3": 2.63}, "spin_polarisation_at_fermi_level_percent": 21, "with_spin_orbit": {"sizes_of_spin_moments_μB": {"V": 2.0, "W": 0.8, "Mn": {"from": 2.37, "to": 2.79}}, "net_spin_moment_μB_per_formula_unit": 1.83}, "without_it_on_the_same_k_points": {"sizes_of_spin_moments_μB": {"V": 2.0, "W": 0.83, "Mn": {"from": 2.37, "to": 2.79}}, "net_spin_moment_μB_per_formula_unit": 1.77}, "list_of_orders": [{"order": "the ground state's order (spins opposed in all of the Mn3–V1 pairs at 2.58 Å and all of the Mn1–V2 pairs at 2.59 Å)", "energy_meV_per_magnetic_atom": 0}, {"order": "spins opposed in all of the Mn1–V2 pairs at 2.59 Å (0.7 μB on only 2/3 of the V and 0.7 to 1.1 μB on only half of the Mn)", "energy_meV_per_magnetic_atom": 191}, {"order": "spins opposed in all of the Mn1–V2 pairs at 2.59 Å (0.6 μB on only 2/3 of the V and 0.7 to 1.1 μB on only half of the Mn)", "energy_meV_per_magnetic_atom": 191}]}, "structure": {"cell": {"a": 2.966, "b": 4.255, "c": 8.542}, "sites": [["V", "1a", 0, 0, 0], ["V", "2r", 0, 0.5, 0.2491], ["W", "1c", 0, 0, 0.5], ["Mn", "1f", 0.5, 0.5, 0], ["Mn", "1h", 0.5, 0.5, 0.5], ["Mn", "2s", 0.5, 0, 0.2468]], "relaxed_in": "r²SCAN", "starting_structure": "a calculated one from the Alexandria database"}, "ground_state": {"method": "r²SCAN", "program": "dft", "energy_above_hull_meV_per_atom": 83}, "notes_on_the_results": {"notes": ["By their coarse meshes of k-points, the list's energies can be several meV off.", "Spins are opposed in all of the Mn3–V1 pairs at 2.58 Å and in all of the Mn1–V1 pairs at 2.59 Å.", "This is the lowest state found from 64 collinear starts. The list's distances and energies, per V or Mn atom, are from rougher runs with fewer k-points, on the structure relaxed from parallel spins. Some spins of a parallel start turned over by themselves, so there is no relaxed parallel state to compare with. The list leaves out the state without moments, which lies at +192."]}}